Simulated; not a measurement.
{"formula": "SnSi23", "space_group": "Pm-3n", "property": "relaxed structure and formation energy", "method": {"name": "r²SCAN", "program": "dft", "known_error": "On alloys and other crystals with few anions or none in our tests, it missed measured formation enthalpies by 0.05 eV per atom and volumes by 1.5% on average. Its competing phases and elements may have used any of our builds. Put on one zero, their energies agreed within 0.13 meV per atom in nine of ten, but about one magnetic run in fifty ended in another state."}, "notes": ["A learned potential took the relaxation's first steps, and DFT finished it. No distortion of lower symmetry was looked for, except any that an order of spins or orbitals brings, so the crystal may be unstable against one.", "The values with spin–orbit coupling rest on a further run, with no atom moved. All the others leave it out.", "The hull is built from a list of measured and predicted phases of these elements, in the same method. Most of those were relaxed by a learned potential and then loosely by DFT, which in a few left the potential's cell as it was.", "The states at the Fermi level are averaged over about 0.1 eV.", "A label such as Si1 counts that element's sites, in the structure's order.", "Our list of phases has no other structure of this formula, so none was compared.", "r²SCAN puts grey tin, the reference for Sn, about 0.1 eV per atom too far below white tin, the metal (against the real difference in Mehl et al., arXiv:2010.07168). So a metal's formation energy can be about 0.1 eV too high for each Sn atom, as our fit to measured intermetallics also finds, with a wide scatter. That changes its energy above the hull only where elemental Sn is a competing phase."], "structure": {"cell": {"a": 10.201}, "sites": [["Sn", "2a", 0, 0, 0], ["Si", "6c", 0.25, 0, 0.5], ["Si", "16i", 0.1831, 0.1831, 0.1831], ["Si", "24k", 0, 0.3085, 0.1171]], "relaxed_in": "r²SCAN", "before_relaxation": {"source": "a calculated one from the Alexandria database", "space_group": "Pm-3n", "cell": {"a": 10.236}, "sites": [["Sn", "2a", 0, 0, 0], ["Si", "6c", 0.25, 0, 0.5], ["Si", "16i", 0.1831, 0.1831, 0.1831], ["Si", "24k", 0, 0.3082, 0.1171]]}}, "values": {"formation_energy_eV_per_atom": 0.15, "energy_above_hull_meV_per_atom": 150, "cohesive_energy_eV_per_atom": 4.46, "band_gap_eV": 0.0, "states_at_fermi_level_per_eV_per_atom": 0.19, "unenhanced_sommerfeld_coefficient_mJ_per_K2_per_mol_of_atoms": 0.45, "density_g_per_cm3": 2.39, "volume_Å3_per_atom": 22.12, "magnetic_order": "none", "formation_energy_with_spin_orbit_eV_per_atom": 0.151, "band_gap_with_spin_orbit_eV": 0.0, "states_at_fermi_level_with_spin_orbit_per_eV_per_atom": 0.19, "dimensions_of_bonding": 3, "is_polar": false, "nearest_neighbours_Å": {"Si–Si": 2.36, "Sn–Si": 3.23}, "neighbours": {"Sn": "20 Si (8 at 3.23 and 12 at 3.37 Å)", "Si1": "4 Si at 2.38 Å [tetrahedron]", "Si2": "4 Si (3 at 2.36 and 1 at 2.37 Å) and 1 Sn at 3.23 Å", "Si3": "4 Si (2 at 2.36, 1 at 2.38 and 1 at 2.39 Å) and 1 Sn at 3.37 Å"}, "lowest_mixture_of_other_formulas": [{"formula": "Si", "share_of_atoms": 0.958}, {"formula": "Sn", "share_of_atoms": 0.042}], "energy_above_that_mixture_meV_per_atom": 150}, "notes_on_the_results": {"notes": ["The formation energy is relative to grey Sn and diamond Si.", "No lower state came from starting with parallel or opposed spins.", "Its Fermi level lies about 0.6 eV above a gap of about 0.5 eV, with 4 electrons between them for every 48 atoms."]}, "run_times": {"relaxation_and_ground_state": ["The learned potential PET-MAD, first guess at the structure, which DFT may not use (48 atoms): 11 s on 4 vCPUs (AMD EPYC).", "r²SCAN single point, 6 runs: from 14 s (48 atoms, 32 k-points, light settings) to 2.4 min (96 atoms, 16 k-points, spin-polarised, light settings) on 4 vCPUs, summing to 4.7 min.", "r²SCAN relaxation (48 atoms, 54 k-points, 5 steps): 4 s on one H100 GPU.", "r²SCAN relaxation (48 atoms, 5×5×5 k-mesh, 2 steps): 13 s on 16 vCPUs (AMD EPYC).", "r²SCAN single point with band energies (48 atoms, 54 k-points, bands at 19 k-points): 39 s on 4 vCPUs (AMD EPYC 9R45).", "r²SCAN single point with density of states (48 atoms, 3×3×3 k-mesh, 6×6×6 k-mesh for the density of states): 42 s on 4 vCPUs (Intel Xeon Platinum 8488C).", "r²SCAN+SOC single point with density of states (48 atoms, 3×3×3 k-mesh, 6×6×6 k-mesh for the density of states): 57 s on 16 vCPUs (AMD EPYC).", "Together these used 43 vCPU-minutes and 4 s of an H100."]}}